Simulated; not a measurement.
{"formula": "Mn4TiS8", "space_group": "R-3m", "property": "magnetocrystalline anisotropy and orbital moments", "method": {"name": "r²SCAN with spin–orbit coupling, in the projected form, by second variation, summed by tetrahedra, without the spins' canting", "program": "dft", "known_error": "On 20 ferromagnetic metals in our tests, given their measured structures and orders, it had the measured easy direction for 16 and the anisotropy constant within a factor of two for 10, but another order can reverse its sign. r²SCAN has no unique form for spins that can tilt. On 60 random magnets with small cells, in the DFT code but with smearing, older PAW data and coarser k-meshes, the spin–orbit part in its multicollinear form, which we trust less, differed from the projected form's by a median of 21%, and had the other sign for 6."}, "notes": ["These values belong to the calculated collinear order, which may well not be the real one, and another order would have others.", "The anisotropy field is 2K/M, the magnetic hardness is √(K/μ₀M²), and the bound on the energy product is for a coercivity as large as that field.", "The anisotropy is for 0 K, and includes the dipolar energy. We haven't tested the orbital moments against measurements.", "The remaining notes are on the crystal's structure and ground state.", "Without a U, r²SCAN can turn an insulating sulfide or selenide with moments into a metal, as r²SCAN did GaV₄S₈ in our tests, though most such metals had no gap in HSE06 either.", "r²SCAN can give a metal moments that are too large, or that the real one lacks, and can choose the wrong order."], "caution": "The crystal's structure or ground state is in some doubt; see the notes after the results.", "structure": {"cell": {"a": 6.988, "c": 17.176}, "sites": [["Mn", "3a", 0, 0, 0], ["Mn", "9e", 0.5, 0, 0], ["Ti", "3b", 0, 0, 0.5], ["S", "6c", 0, 0, 0.2582], ["S", "18h", 0.1601, 0.8399, 0.5858]], "relaxed_in": "r²SCAN", "starting_structure": "a calculated one from the Alexandria database"}, "values": {"anisotropy_constant_MJ_per_m3": 0.13, "anisotropy_energy_meV_per_magnetic_atom": 0.04, "easy_axis": "c", "direction_is_clear_of_the_k_point_error": true, "anisotropy_field_T": 1.2, "magnetic_hardness_parameter": 1.41, "bound_on_the_energy_product_kJ_per_m3": 17, "spin_magnetisation_T": 0.29, "orbital_moments_μB": {"spins along c": {"Mn1": 0.005, "Mn2": 0.002, "Ti": -0.009}, "spins along a": {"Mn1": 0.005, "Mn2": 0.003, "Ti": -0.012}}}, "ground_state": {"method": "r²SCAN", "program": "dft", "energy_above_hull_meV_per_atom": 71, "magnetic_order": "ferrimagnetic", "kind_of_order_is_decided_in_this_method": false}, "notes_on_the_results": {"notes": ["In the calculated order, spins are opposed in all of the Mn1–Mn2 pairs at 3.49 Å and in none of the Mn2–Mn2 pairs at 3.49 Å. An element's sites are numbered as they come in the structure. The real crystal's pattern can be another.", "Spin–orbit coupling is added to the collinear state by second variation. In r²SCAN the spin moments within atomic spheres are Mn1 −4.24, Mn2 3.46, Ti 0.36, S1 −0.10, S2 −0.11 μB. The magnetic atoms are taken to be those of Mn1, Mn2 and Ti.", "The easy axis is c. Spins at right angles to it, along a, cost 0.040 meV per magnetic atom more, so K = 0.133 MJ/m³, to within about 0.004 from the k-points and how they are summed.", "In meV per magnetic atom, the energy along a less that along c is made of +0.0280 from spin–orbit coupling in second variation with smearing, +0.0024 from removing the smearing and +0.0096 from the dipolar fields between the atoms (without a sample's shape). Half the change in each element's spin–orbit energy is Mn +0.0253, Ti +0.0005, S +0.0025. That splits what two elements cause together equally between them, and would add up to the first part if second order were exact.", "Orbital moments are means over a site's atoms, projected on orthogonalised (Löwdin) atomic orbitals, in second variation, and positive where parallel to the atom's spin.", "The dipolar part is summed over the spin density of the run without spin–orbit coupling. It leaves out each atom's field on itself, taking an atom to be all the points that lie nearest to it. With touching spheres as the atoms, it would be +0.0100 meV per magnetic atom, in place of +0.0096.", "In its projected form, r²SCAN sees the spin density only along the direction that is being tested, so a tilt of the spins away from that direction has no exchange field. Symmetry lets the spins cant when they lie along some of these directions. The projected form leaves out the energy of that canting, which can exceed the whole anisotropy, and reverse its sign.", "The finest k-mesh has 1,568 points. The directions' energies are summed on it by tetrahedra, which have no smearing but converge more slowly with the k-mesh. The density, the spin and orbital moments and the elements' shares have a Gaussian smearing of 0.1 eV. The PAW data and the cutoff, of 528 eV, are the defaults of the DFT code.", "The remaining notes are on the crystal's structure and ground state.", "The magnetic order is undecided, since the lowest states are too close to rank with confidence.", "The Mn and Ti ions lie on a symmetry axis and, by a rough count from the net moment, may have their d level partly filled, and only parallel spins, which gained nothing by it, were started from a Jahn–Teller distortion that alternates from ion to ion. So r²SCAN could have missed a gap that needs such a distortion, or an order of the orbitals or charges."]}, "run_times": {"this_property": ["r²SCAN single point (13 atoms, 196 k-points, spin-polarised): 34 s on 4 vCPUs (Intel Xeon).", "NumPy and SciPy, dipolar sum over the spin density: 14 s on 4 vCPUs (Intel Xeon).", "r²SCAN single point with force-theorem magnetic anisotropy, continued from the converged state (13 atoms, 196 k-points, 1,568-point k-mesh for the non-self-consistent bands, spin-polarised): 4.2 min on 4 vCPUs (Intel Xeon).", "Together these used 20 vCPU-minutes."]}}